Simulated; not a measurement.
{"formula": "TaFePd14", "space_group": "P4/mmm", "property": "magnetocrystalline anisotropy and orbital moments", "method": {"name": "r²SCAN with spin–orbit coupling, in the projected form, by second variation, summed by tetrahedra", "program": "dft", "known_error": "On 20 ferromagnetic metals in our tests, given their measured structures and orders, it had the measured easy direction for 16 and the anisotropy constant within a factor of two for 10, but another order can reverse its sign. r²SCAN has no unique form for spins that can tilt. On 60 random magnets with small cells, in the DFT code but with smearing, older PAW data and coarser k-meshes, the spin–orbit part in its multicollinear form, which we trust less, differed from the projected form's by a median of 21%, and had the other sign for 6. In the projected form, second variation came within 10% of self-consistent runs for 56 of the 58 of those that had both."}, "notes": ["With so heavy an element, second variation can be a third off a self-consistent result.", "The anisotropy is for 0 K, and includes the dipolar energy. We haven't tested the orbital moments against measurements.", "An element's sites are numbered as they come in the structure.", "The remaining notes are on the crystal's structure and ground state.", "r²SCAN puts the magnetic metals Cr, Fe and Co too low in energy beside many of their compounds, so one that has been made can seem unstable, most of all where that element is among its competing phases.", "r²SCAN can give a metal moments that are too large, or that the real one lacks, and can choose the wrong order."], "structure": {"cell": {"a": 5.549, "c": 7.742}, "sites": [["Ta", "1a", 0, 0, 0], ["Fe", "1c", 0.5, 0.5, 0], ["Pd", "1b", 0, 0, 0.5], ["Pd", "1d", 0.5, 0.5, 0.5], ["Pd", "2e", 0, 0.5, 0.5], ["Pd", "2f", 0, 0.5, 0], ["Pd", "8r", 0.2497, 0.2497, 0.2418]], "relaxed_in": "r²SCAN", "starting_structure": "a calculated one from the Alexandria database"}, "values": {"anisotropy_constant_MJ_per_m3": -0.42, "anisotropy_energy_meV_per_magnetic_atom": -0.62, "easy_plane_at_right_angles_to": "c", "direction_is_clear_of_the_k_point_error": true, "field_that_turns_it_out_of_the_plane_T": 4.5, "spin_magnetisation_T": 0.24, "orbital_moments_μB": {"spins along c": {"Ta": -0.007, "Fe": 0.058, "Pd1": 0.005, "Pd2": 0.012, "Pd3": 0.018, "Pd4": 0.01, "Pd5": 0.013}, "spins along a": {"Ta": -0.01, "Fe": 0.064, "Pd1": -0.008, "Pd2": 0.006, "Pd3": 0.019, "Pd4": 0.009, "Pd5": 0.012}}}, "ground_state": {"method": "r²SCAN", "program": "dft", "energy_above_hull_meV_per_atom": 36, "magnetic_order": "ferromagnetic"}, "notes_on_the_results": {"notes": ["Spin–orbit coupling is added to the collinear state by second variation. In r²SCAN the spin moments within atomic spheres are Ta −0.08, Fe 3.59, Pd2 0.06, Pd3 0.14, Pd4 0.13, Pd5 0.12 μB.", "The spins lie in the plane at right angles to c. Along c they cost 0.62 meV per magnetic atom more, so K = −0.42 MJ/m³, to within about 0.08 from the k-points and how they are summed.", "In meV per magnetic atom, the energy along a less that along c is made of −0.375 from spin–orbit coupling in second variation with smearing, −0.241 from removing the smearing and −0.008 from the dipolar fields between the atoms (without a sample's shape). Half the change in each element's spin–orbit energy is Ta +0.029, Fe −0.133, Pd −0.237. That splits what two elements cause together equally between them, and would add up to the first part if second order were exact. The shares leave out what removing the smearing adds, so they are at best a rough guide to which element causes the anisotropy.", "Orbital moments are means over a site's atoms, projected on orthogonalised (Löwdin) atomic orbitals, in second variation, and positive where parallel to the atom's spin.", "As a magnet it has no easy axis, and so no magnetic hardness.", "The dipolar part is summed over the spin density of the run without spin–orbit coupling. It leaves out each atom's field on itself, taking an atom to be all the points that lie nearest to it.", "In its projected form, r²SCAN sees the spin density only along the direction that is being tested, so a tilt of the spins away from that direction has no exchange field.", "The finest k-mesh has 6,615 points. The directions' energies are summed on it by tetrahedra, which have no smearing but converge more slowly with the k-mesh. The density, the spin and orbital moments and the elements' shares have a Gaussian smearing of 0.1 eV. The PAW data and the cutoff, of 561 eV, are the defaults of the DFT code."]}, "run_times": {"this_property": ["r²SCAN single point (16 atoms, 245 k-points, spin-polarised): 27 s on 8 vCPUs (Intel Xeon).", "NumPy and SciPy, dipolar sum over the spin density: 8 s on 8 vCPUs (Intel Xeon).", "r²SCAN single point with force-theorem magnetic anisotropy, continued from the converged state, 2 runs (16 atoms, 245 k-points, spin-polarised): 6.2 min (1,960-point k-mesh for the non-self-consistent bands) and 12 min (6,615-point k-mesh for the non-self-consistent bands) on 8 vCPUs (Intel Xeon).", "Together these used 2.4 vCPU-hours."]}}